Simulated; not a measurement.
{"formula": "Y3Ni11Ge4", "space_group": "P6_3/mmc", "property": "Bader charges", "method": {"name": "r²SCAN, with Bader's analysis of the density", "program": "our DFT code", "known_error": "In our tests on over 100 crystals, our DFT code's and VASP's mean charges of an element differed by 0.01 e in the median, and by about 0.3 e at most, in perchlorates, where our DFT code's match a calculation with all the electrons."}, "notes": ["Sites are numbered by element in the order of the structure's list, and are given only where an element's atoms differ by 0.05 e or more.", "A Bader charge is not an oxidation state: in a salt it's usually smaller, and in an alloy it also counts how the atoms share the space.", "Our own script averages the atoms' charges, and gives any maximum of the density on a bond between two like atoms of a non-metal or metalloid to those atoms.", "Electrons between the atoms, as in an electride, count as an atom's unless the density has a maximum there."], "structure": {"cell": {"a": 8.265, "c": 8.504}, "sites": [["Y", "6h", 0.1951, 0.3902, 0.25], ["Ni", "4f", "1/3", "2/3", 0.5074], ["Ni", "6h", 0.5655, 0.131, 0.25], ["Ni", "12k", 0.1594, 0.3188, 0.5962], ["Ge", "2b", 0, 0, 0.25], ["Ge", "6g", 0.5, 0, 0]], "relaxed_in": "r²SCAN", "starting_structure": "a calculated one from the Materials Cloud three-dimensional crystals database, as copied in the data set Massive Atomic Diversity"}, "values": {"mean_charges_e": {"Y": 1.62, "Ni": -0.32, "Ge": -0.32}, "charges_of_unlike_sites_e": {"Ni1": -0.49, "Ni2": -0.31, "Ni3": -0.27, "Ge1": -0.51, "Ge2": -0.26}, "mean_basin_volumes_Å3": {"Y": 13.8, "Ni": 13.2, "Ge": 16.1}}, "ground_state": {"method": "r²SCAN", "program": "our DFT code", "energy_above_hull_meV_per_atom": 123, "magnetic_order": "none"}, "run_times": {"this_property": ["Our DFT code, r²SCAN single point with Bader charges (36 atoms, 6×6×6 k-mesh): 75 s on 16 vCPUs (AMD EPYC)."]}}